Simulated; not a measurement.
{"formula": "AgSn4Te5", "space_group": "I4/mmm", "property": "Bader charges", "method": {"name": "r²SCAN+rVV10, with Bader's analysis of the density", "program": "our DFT code", "known_error": "In our tests on over 100 crystals, our DFT code's and VASP's mean charges of an element differed by 0.01 e in the median, and by about 0.3 e at most, in perchlorates, where our DFT code's match a calculation with all the electrons."}, "notes": ["Sites are numbered by element in the order of the structure's list, and are given only where an element's atoms differ by 0.05 e or more.", "A Bader charge is not an oxidation state: in a salt it's usually smaller, and in an alloy it also counts how the atoms share the space.", "Our own script averages the atoms' charges, and gives any maximum of the density on a bond between two like atoms of a non-metal or metalloid to those atoms.", "Electrons between the atoms, as in an electride, count as an atom's unless the density has a maximum there.", "The values leave out spin–orbit coupling."], "values": {"mean_charges_e": {"Ag": 0.25, "Sn": 0.69, "Te": -0.6}, "charges_of_unlike_sites_e": {"Te1": -0.53, "Te2": -0.6, "Te3": -0.65}, "mean_basin_volumes_Å3": {"Ag": 22.0, "Sn": 24.7, "Te": 35.7}}, "structure": {"cell": {"a": 4.39, "c": 31.055}, "sites": [["Ag", "2a", 0, 0, 0], ["Sn", "4e", 0, 0, 0.1976], ["Sn", "4e", 0, 0, 0.4036], ["Te", "2b", 0, 0, 0.5], ["Te", "4e", 0, 0, 0.0972], ["Te", "4e", 0, 0, 0.3003]], "relaxed_in": "r²SCAN+rVV10", "starting_structure": "a calculated one from the Alexandria database"}, "ground_state": {"method": "r²SCAN+rVV10", "program": "our DFT code", "energy_above_hull_meV_per_atom": 31, "magnetic_order": "none"}, "run_times": {"this_property": ["Our DFT code, r²SCAN+rVV10 single point with Bader charges (10 atoms, 288 k-points): 34 s on 4 vCPUs (AMD EPYC)."]}}